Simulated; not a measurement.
{"formula": "Rb3Hg2Br5Cl2", "space_group": "I4/mmm", "property": "band gap", "method": {"name": "HSE06, without phonons or spin–orbit coupling, but for the values that name the coupling", "program": "dft", "known_error": "In our tests on 27 semiconductors to which it gave under 1 eV, HSE06 missed the measured gap by 0.2 eV on average."}, "notes": ["The change that spin–orbit coupling makes to the gap is from HSE06 made self-consistent with it.", "In our tests on 16 gaps under 4 eV, HSE06 with the coupling was 0.2 eV narrower than measured on average, and it can be 1 eV narrower in an ionic crystal.", "Coordinates of k are in the reciprocal axes of the conventional cell."], "values": {"band_gap_eV": 0.77, "gap_type": "indirect", "valence_top_at": "zone-boundary point k = (0.5, 0.5, 0.5)", "conduction_bottom_at": "Γ", "least_direct_gap_eV": 1.93, "least_direct_gap_at": "Γ", "band_gap_with_spin_orbit_eV": 0.72, "least_direct_gap_with_spin_orbit_eV": 1.75}, "structure": {"cell": {"a": 5.535, "c": 26.81}, "sites": [["Rb", "2a", 0, 0, 0], ["Rb", "4e", 0, 0, 0.1799], ["Hg", "4e", 0, 0, 0.395], ["Br", "2b", 0, 0, 0.5], ["Br", "8g", 0, 0.5, 0.0968], ["Cl", "4e", 0, 0, 0.2989]], "relaxed_in": "r²SCAN+rVV10", "starting_structure": "a calculated one from the Alexandria database"}, "ground_state": {"method": "r²SCAN+rVV10", "program": "dft", "energy_above_hull_meV_per_atom": 55, "band_gap_eV": 0.29, "band_gap_with_spin_orbit_eV": 0.24, "magnetic_order": "none"}, "run_times": {"this_property": ["HSE06 single point with band energies, 2 runs (12 atoms): 10 s (9 k-points, bands at 1 k-point) and 49 s (49 k-points, bands at 5 k-points) on 16 vCPUs (Intel Xeon).", "HSE06+SOC single point with band energies (12 atoms, 9 k-points, bands at 1 k-point): 89 s on 16 vCPUs (Intel Xeon).", "Together these used 39 vCPU-minutes."]}}